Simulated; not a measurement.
{"formula": "TiSnF6", "space_group": "Fm-3m", "property": "infrared spectrum", "method": {"name": "r²SCAN, from the harmonic vibrations at Γ and the Born charges", "program": "dft", "known_error": "In our tests of r²SCAN on 200 measured infrared and Raman lines of 41 crystals, half of the frequencies were within 1.6% and nine in ten within 7%, soft ones worst, but no intensity was compared with a measurement."}, "notes": ["By symmetry, the optical modes are A1g + Eg + T2g, seen in Raman spectra alone; 3T1u, seen in infrared spectra alone; and T1g + T2u, seen in neither.", "Only a few kinds of bond are examined in naming a mode's motion, so it may also stretch others.", "The lines are at their harmonic, transverse frequencies, and a negative one is imaginary. Stability away from Γ wasn't calculated. Intensities are areas, averaged over directions and for a mole of the formula as it's written. A relative one has the largest as 100, and is null where symmetry forbids the line. Only the main shares of the kinetic energy are given.", "The values leave out spin–orbit coupling.", "The remaining notes are on the crystal's structure and ground state.", "The gap of a halide in r²SCAN is typically 25 to 35% too narrow, by our tests."], "caution": "Some of these results are doubtful; see the notes after them.", "values": {"infrared_active_lines": 3, "strongest_line_cm-1": null, "as_calculated_for_the_unstable_structure": {"strongest_line_cm-1": 464, "its_intensity_km_per_mol": 4623, "total_intensity_km_per_mol": 6222, "highest_polar_longitudinal_frequency_cm-1": 662, "lines": [{"frequency_cm-1": -30, "symmetry": "T1g", "relative_intensity": null, "raman_active": false, "kinetic_energy": "F 100%", "motion": "turns TiF₆ groups"}, {"frequency_cm-1": 72, "symmetry": "T1u", "relative_intensity": 30, "raman_active": false, "kinetic_energy": "Sn 54%, F 44%"}, {"frequency_cm-1": 120, "symmetry": "T2u", "relative_intensity": null, "raman_active": false, "kinetic_energy": "F 100%", "motion": "bends TiF₆ groups"}, {"frequency_cm-1": 247, "symmetry": "T1u", "relative_intensity": 4, "raman_active": false, "kinetic_energy": "F 80%, Ti 19%", "motion": "bends TiF₆ groups"}, {"frequency_cm-1": 251, "symmetry": "T2g", "relative_intensity": null, "raman_active": true, "kinetic_energy": "F 100%", "motion": "bends TiF₆ groups"}, {"frequency_cm-1": 443, "symmetry": "Eg", "relative_intensity": null, "raman_active": true, "kinetic_energy": "F 100%", "motion": "stretches Ti–F antisymmetrically"}, {"frequency_cm-1": 464, "symmetry": "T1u", "relative_intensity": 100, "raman_active": false, "kinetic_energy": "Ti 62%, F 35%", "motion": "stretches Ti–F antisymmetrically"}, {"frequency_cm-1": 615, "symmetry": "A1g", "relative_intensity": null, "raman_active": true, "kinetic_energy": "F 100%", "motion": "stretches Ti–F symmetrically"}]}}, "structure": {"cell": {"a": 8.523}, "sites": [["Ti", "4a", 0, 0, 0], ["Sn", "4b", 0.5, 0.5, 0.5], ["F", "24e", 0.22, 0, 0]], "relaxed_in": "r²SCAN", "starting_structure": "a calculated one, made by putting other elements into a structure from the Materials Project or the Crystallography Open Database and relaxing it with the learned potential PET-OMat"}, "ground_state": {"method": "r²SCAN", "program": "dft", "energy_above_hull_meV_per_atom": 49, "magnetic_order": "none"}, "notes_on_the_results": {"notes": ["No line or strength counts as a value, since the structure is unstable.", "The Born charges, as means over directions and each element's atoms, are 5.41 for Ti, 3.66 for Sn and −1.51 for F. A line's dipole needn't follow from the mean Born charges, since their principal values run from −3.59 to −0.47 for F. A flat surface's strongest phonon polariton, at which the permittivity is −1, lies at 611 cm⁻¹.", "An imaginary frequency means that in r²SCAN the crystal would distort along that vibration. Moving the atoms along the vibration at 30i cm⁻¹ would lower the space group to I4/m, R-3 or C2/m, or further, depending on how its components are combined.", "The remaining notes are on the crystal's structure and ground state.", "The crystal lies 49 meV per atom above another structure of this formula, one from our own calculations in space group P-1."]}, "run_times": {"this_property": ["r²SCAN DFPT Γ-point phonons, permittivity and Born charges with their ground state (8 atoms, 5×5×5 k-mesh, further k-points of its own for the field's response): 16 s on 16 vCPUs (AMD EPYC)."]}}